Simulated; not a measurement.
{"formula": "Sm2Sn2O7", "space_group": "Fd-3m", "property": "Mössbauer parameters", "of": {"nucleus": "119Sn"}, "method": {"name": "r²SCAN", "program": "our DFT code", "known_error": "In our tests its isomer shifts missed 27 measured ones by 0.12 mm/s on average, and its splittings were typically a quarter off, and too large for tin(II)."}, "notes": ["The parameters are for atoms at rest. Velocities are for the γ ray of 23.87 keV. The splitting has the sign of eQVzz, for the excited level's tabulated quadrupole moment Q of −132 mb (Stone, IAEA, INDC(NDS)-0833, 2021).", "The isomer shift is against CaSnO₃ or SnO₂, from the density at the nucleus by a straight line that is fitted to the measured shifts of 27 sites. How well it ranks similar crystals hasn't been tested. Any hyperfine field from the 4f moments of Sm is left out.", "Spin–orbit coupling is left out, which can move the gradients at and beside Sn. In our tests it moved some heavy elements' by next to nothing, and Bi's in Bi₂Se₃ by over half.", "The remaining notes are on the crystal's structure and ground state.", "Sm is calculated as trivalent, with its 4f electrons held in the core, so their moment and levels are left out. Its PAW file is pslibrary's, regenerated with an added f projector that was set by agreement with VASP.", "Sm's empty 4f level may really lie below the conduction band, and narrow the gap.", "The gap in r²SCAN is usually too narrow, unless a real 4f level lies inside it.", "The ground state's values with spin–orbit coupling are our DFT code's without it, plus the changes that VASP finds in r²SCAN, since our DFT code can't add it with our PAW files that hold 4f electrons in the core."], "structure": {"origin_choice": 2, "cell": {"a": 10.526}, "sites": [["Sm", "16c", 0, 0, 0], ["Sn", "16d", 0.5, 0.5, 0.5], ["O", "8a", 0.125, 0.125, 0.125], ["O", "48f", 0.4154, 0.125, 0.125]], "relaxed_in": "r²SCAN", "starting_structure": "a calculated one from the Materials Project"}, "values": {"sites": {"Sn": {"isomer_shift_mm_per_s": 0.12, "quadrupole_splitting_mm_per_s": -0.66, "Vzz_1e21_V_per_m2": 7.92, "asymmetry": 0, "Vzz_axis": "along ⟨111⟩"}}}, "ground_state": {"method": "r²SCAN", "program": "our DFT code", "energy_above_hull_meV_per_atom": 0, "magnetic_order_without_4f_moments": "none"}, "notes_on_the_results": {"notes": ["By Löwdin's projections, Sn's valence shell holds 0.82 s and 1.48 p electrons, of which the p orbital along the axis of Vzz holds 0.48 electrons, and the two across it 0.50 each on average. These counts move charge from anions to cations, so they compare only between sites with like neighbours, and to about 0.03 electron. In our tests an imbalance of under 0.2 electron followed the gradient poorly. In a few test crystals an s electron was worth about +3.6 mm/s of shift, and a p electron −0.4."]}, "run_times": {"this_property": ["Our DFT code, r²SCAN single point with electric field gradients (22 atoms, 5×5×5 k-mesh): 10 s on 4 vCPUs (AMD EPYC).", "Our DFT code, r²SCAN single point (22 atoms, 5×5×5 k-mesh): 16 s on 4 vCPUs (AMD EPYC).", "Together these used 1.7 vCPU-minutes."]}}